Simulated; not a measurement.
{"formula": "GaSn", "space_group": "Pmmn", "property": "optical response and colour of a metal", "method": {"name": "r²SCAN", "program": "dft", "known_error": "In our tests on 21 metals, its reflectance near 633 nm missed the measured one by 4 percentage points in the median, but by 19 to 28 in copper, TiN and AuAl₂, and in an earlier test by 38 in VN."}, "notes": ["The spectrum is that of independent particles, without local fields or spin–orbit coupling. The free electrons' damping isn't calculated, but taken as 0.1 eV. The transitions between bands are smeared by 0.1 eV, and their lifetimes, which would smooth peaks and dips, are left out.", "A reflectance is a flat surface's at normal incidence, and the colour is that of its mirror reflection in daylight. They and ε are means over polarisations. The film is free-standing and has that mean ε, and the sunlight is AM1.5G. The sphere is far smaller than the wavelength, and a value for a range is a mean over photon energy.", "Local fields would change ε most for light polarised perpendicular to its layers.", "The lowest plasmon is taken as the first energy at which ε₁ rises through zero with an ε₂ under 2, or under 5 if that zero is sharp. The strongest peak of energy loss can lie far higher. Over 8 eV ε₁ often grazes zero, so the plasmon can be many eV wide, and another zero could have counted. Its energy hasn't been tested against measurement.", "The remaining notes are on the crystal's structure and ground state.", "r²SCAN puts grey tin, the reference for Sn, about 0.1 eV per atom too far below white tin, the metal (against the real difference in Mehl et al., arXiv:2010.07168). So a metal's formation energy can be about 0.1 eV too high for each Sn atom, as our fit to measured intermetallics also finds, with a wide scatter. That changes its energy above the hull only where elemental Sn is a competing phase."], "structure": {"origin_choice": 2, "cell": {"a": 3.421, "b": 3.893, "c": 7.023}, "sites": [["Ga", "2a", 0.25, 0.25, 0.103], ["Sn", "2a", 0.25, 0.25, 0.6861]], "relaxed_in": "r²SCAN", "starting_structure": "a calculated one from the Alexandria database"}, "values": {"unscreened_plasma_energy_of_free_electrons_eV": 8.61, "least_unscreened_plasma_energy_over_polarisations_eV": 5.44, "polarisation_of_plasmon_and_onset": "along a", "lowest_plasmon_eV": 13.4, "interband_onset_eV": null, "reflectance_percent": {"450 nm": 84, "550 nm": 81, "633 nm": 83, "650 nm": 83}, "permittivity_at_633_nm": {"ε1": -39, "ε2": 37}, "interband_ε2": {"0.5 eV": 82, "0.75 eV": 60, "1 eV": 48, "1.25 eV": 59, "1.5 eV": 68, "2 eV": 34, "3 eV": 11, "5 eV": 2.2}, "plasmonic_quality_−ε1/ε2_at_633_nm": 1.0, "colour_CIELAB": {"L*": 93, "a*": 1, "b*": -2, "C*": 2}, "sunlight_absorbed_by_an_opaque_piece_percent": 18, "daylight_through_a_10_nm_film_percent": 8, "width_of_hyperbolic_range_eV": 0.0, "absorption_of_a_small_sphere_in_water_um2_per_um3": {"400 to 700 nm": 4.4, "700 to 1350 nm": 1.4}, "mean_interband_ε2_from_800_to_2500_nm": 60}, "ground_state": {"method": "r²SCAN", "program": "dft", "energy_above_hull_meV_per_atom": 197, "magnetic_order": "none"}, "notes_on_the_results": {"notes": ["The free electrons' plasma energy is 8.61 eV (10.6 along a, 9.0 along b and 5.4 along c). The plasmon is given for light polarised along a, where the crystal conducts best. With the transitions between bands, the lowest plasmon lies at 13.40 eV, where that polarisation's ε₁ rises through zero and ε₂, with the free electrons' part, is 0.13.", "Up to 8 eV, the mean ε₂ of the transitions between bands has local peaks of 90 at 0.4 eV and 68 at 1.5 eV. For light polarised along a, the ε₂ of the transitions between bands is already over 1 at 0.3 eV, the lowest energy that is looked at, so no onset is given. A clear window, in which it stays under 1 just above the plasmon, is looked for only where the plasmon lies under 5 eV.", "At 633 nm, depending on the polarisation, it reflects 89% along a, 81% along b and 80% along c, a contrast of 9 points.", "The absorption of a small sphere of it in water has no strong, clear peak between 0.5 and 5 eV, but rises to 46 μm² per μm³ by 5 eV. The sphere's plasmon needs ε₁ near −3.5 and a small ε₂.", "From 0.65 eV to 1.57 eV, ε₁ is negative for one polarisation and positive for another. But to count as hyperbolic it has to be larger in size than ε₂ in both, and no such range is 0.05 eV wide. Within that stretch it comes nearest at 0.98 eV, where ε is −109 + 64i along a, −77 + 51i along b and 39 + 53i along c."]}, "run_times": {"this_property": ["r²SCAN single point with independent-particle optics (4 atoms, 630 k-points, 315-point k-mesh for the optics, 57 bands, k·p interpolation between the k-points): 77 s on 4 vCPUs (Intel Xeon)."]}}